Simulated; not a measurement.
{"formula": "LiLa2InS5", "space_group": "Cmc2_1", "property": "Bader charges", "method": {"name": "r²SCAN, with Bader's analysis of the density", "program": "our DFT code", "known_error": "In our tests on over 100 crystals, our DFT code's and VASP's mean charges of an element differed by 0.01 e in the median, and by about 0.3 e at most, in perchlorates, where our DFT code's match a calculation with all the electrons."}, "notes": ["Sites are numbered by element in the order of the structure's list, and are given only where an element's atoms differ by 0.05 e or more.", "A Bader charge is not an oxidation state: in a salt it's usually smaller, and in an alloy it also counts how the atoms share the space.", "Our own script averages the atoms' charges, and gives any maximum of the density on a bond between two like atoms of a non-metal or metalloid to those atoms.", "The remaining notes are on the crystal's structure and ground state.", "The gap in r²SCAN is typically 20 to 30% too narrow, by our tests."], "structure": {"cell": {"a": 4.061, "b": 17.228, "c": 11.473}, "sites": [["Li", "4a", 0, 0.2258, 0], ["La", "4a", 0, 0.122, 0.2906], ["La", "4a", 0, 0.1267, 0.6699], ["In", "4a", 0, 0.4164, 0.4634], ["S", "4a", 0, 0.0333, 0.0568], ["S", "4a", 0, 0.3009, 0.3306], ["S", "4a", 0, 0.3037, 0.6399], ["S", "4a", 0, 0.3605, 0.9851], ["S", "4a", 0, 0.4908, 0.2711]], "relaxed_in": "r²SCAN", "starting_structure": "a calculated one from the Alexandria database"}, "values": {"mean_charges_e": {"Li": 0.9, "La": 1.95, "In": 1.35, "S": -1.23}, "charges_of_unlike_sites_e": {"S1": -1.04, "S2": -1.23, "S3": -1.32, "S4": -1.36, "S5": -1.19}, "mean_basin_volumes_Å3": {"Li": 3.8, "La": 20.8, "In": 16.3, "S": 27.8}}, "ground_state": {"method": "r²SCAN", "program": "our DFT code", "energy_above_hull_meV_per_atom": 31, "magnetic_order": "none"}, "run_times": {"this_property": ["Our DFT code, r²SCAN single point with Bader charges (18 atoms, 120 k-points): 66 s on 4 vCPUs (Intel Xeon)."]}}